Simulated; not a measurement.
{"subject": "Diffusion of Nb along the Σ3 (112)[1-10] symmetric tilt boundary of Cu (fcc)", "series": ["Solutes and the host's own atoms diffusing along the Σ3 (112)[1-10] symmetric tilt boundary of Cu (fcc), in which the moving element changes", "Diffusion of Nb along grain boundaries of Cu (fcc), in which the boundary changes", "Diffusion of Nb along the Σ3 (112)[1-10] symmetric tilt boundary of metals, in which the host changes"], "method": "Plane-wave PAW r²SCAN, at a cutoff of 450 eV, with no spin–orbit coupling, zero-point energy, tunnelling or entropy. The periodic cell has 232 sites and one defect, 8.0 Å from its images. Its size is fixed, as are the atoms at its second boundary, 21.3 Å away. The perfect crystal's cell has 108 sites, and meshes that are about as dense. A learned potential proposed the defect's forms and the hops between them, some of several atoms at once, within about 4.5 Å of the boundary. An optimiser of ours then relaxed on r²SCAN's forces the forms that might be lowest, and the forms and saddles of the lowest routes, aiming at 0.03 eV/Å, on 6 k-points and with a Gaussian smearing of 0.25 eV. It passed by those of the host's hops that the potential, corrected by the case's DFT results, put about 0.3 eV or more under their route's top. For some lesser hop it found only a path that stays under the route's top, and no saddle. Hops in which atoms pass from site to site in a ring round the cell were left out. Each relaxed hop was traced from end to end, in steps that move no atom by more than about 1 Å, so a short one may have no points but its ends and its top. No frequencies were calculated. Each energy is a single point on 21 k-points, with a search for lower electronic states, extrapolated from a smearing of 0.15 eV. There the program solves a few k-points and interpolates to the rest, and the search's trials take a coarser mesh. The other methods are such single points on r²SCAN's deciding structures, on 21 k-points, scaled to their own volume of Cu: PBEsol (360 eV, lengths × 0.9964) and RPBE (360 eV, lengths × 1.0269). Lengths, charges and moments are r²SCAN's. A route is a chain of hops that carries Nb on without end, at least partly along the named direction, and its migration barrier is its highest point over that defect's lowest form. A guest and its vacancy or extra atom travel together, within about half the cell's width, so routes on which they part are left out. Each activation energy counts from the lowest state in its own cell, so where the boundary binds the mover it can have a higher one than the crystal and still carry more. An activation energy adds the cost of forming that defect from the lowest state of Nb in the same cell, with the host's atoms taken from or given to the perfect crystal.", "known_errors": "In random cases without a gap, a second search, twice as hard and on another potential, changed the easiest direction's value by 0.03 eV on average (2% of the mean value), and by over 0.1 eV in 4 of 32, and the other direction's by 0.02 eV on average (1% of the mean value), and by over 0.1 eV in 3 of 32. In tests, mostly of metals' grain boundaries, a new search in a cell of about twice the area changed the easiest direction's value by 0.15 eV on average (8% of the mean value), and by over 0.1 eV in 7 of 12, and the other direction's by 0.13 eV on average (6% of the mean value), and by over 0.1 eV in 3 of 11. One ordered boundary or interface at 0 K isn't a real one, which is more disordered and has many routes.", "lab_check": "This sort missed its lab check, of activation energies in metals. Differences between guests in one metal were off by 0.41 eV, or 148% of their measured size. Differences between metals' self-diffusion were off by 0.50 eV, or 54% of their measured size. Most guests' measurements are of the triple product, which includes segregation, and were compared with the route's top over the guest in the perfect crystal. The median of three of our higher-energy boundaries stood for a polycrystal. Each was taken in its easiest direction, though a real polycrystal needs the harder ones too.", "clean_boundary": {"method": "r²SCAN", "crystal": "fcc", "sigma": 3, "disorientation_deg": 60.0, "energy_J_m2": 0.657, "excess_volume_A": 0.1, "work_of_separation_J_m2": 2.94, "roomiest_hole_radius_A": 1.91, "roomiest_hole_radius_in_the_bulk_A": 1.79, "repeat_in_coincidence_cells": 1, "found_by": "A search of 1,000 trials on interatomic potentials, ranked by the learned PET-MAD, varied the grains' slide, the boundary's number of atoms and its repeat, at the crystal's composition. r²SCAN relaxed the lowest candidates, and this is the lowest of those that ended soundly, or the simplest that ties with it."}, "doubts": ["Some of these results are doubtful; see the notes after them."], "in_the_perfect_crystal": [{"defect": "Nb on a site", "searched": {"PET-MAD": {"starts": 5, "forms": 1}, "r²SCAN": {"forms": 1}}, "forms": [{"form": "A", "Nb": {"neighbours_A": {"Cu": [2.59, 2.6, 2.6, 2.6, 2.6, 2.6, 2.6, 2.6, 2.6, 2.6, 2.6, 2.6]}, "next_atom_beyond_those_A": 3.57, "Voronoi_volume_A3": 12.4, "from_the_nearest_Cu_site_A": 0.0, "Bader_charge_e": 1.1, "moment_muB": 0.0}, "over_the_lowest_form_eV": {"r²SCAN": 0.0}}], "lowest_form_over_the_lowest_state_of_Nb_here_eV": {"r²SCAN": 0.0, "PBEsol": 0.0, "RPBE": 0.0}}, {"defect": "Nb in place of Cu, with one Cu vacancy", "searched": {"PET-MAD": {"starts": 20, "forms": 6, "paths": 27}, "r²SCAN": {"forms": 9, "paths": 2, "further_tops_looked_at": 2}}, "forms": [{"form": "A", "Nb": {"neighbours_A": {"Cu": [2.55, 2.55, 2.55, 2.55, 2.59, 2.59, 2.65, 2.65, 2.65, 2.65, 2.7]}, "next_atom_beyond_those_A": 3.37, "Voronoi_volume_A3": 13.7, "from_the_nearest_Cu_site_A": 0.19, "Bader_charge_e": 1.12, "moment_muB": 0.0}, "emptiest_Cu_site_before_it_was_emptied": {"neighbours_A": {"Cu": [2.53, 2.53, 2.53, 2.53, 2.53, 2.53, 2.53, 2.53, 2.53, 2.53, 2.53, 2.53]}, "next_atom_beyond_those_A": 3.58, "Voronoi_volume_A3": 11.4}, "nearest_atom_to_that_site_now_A": 2.34, "Nb_to_that_A": 2.34, "over_the_lowest_form_eV": {"r²SCAN": 0.0}}, {"form": "B", "Nb": {"neighbours_A": {"Cu": [2.59, 2.59, 2.59, 2.59, 2.6, 2.6, 2.6, 2.6, 2.6, 2.6, 2.61, 2.61]}, "next_atom_beyond_those_A": 3.55, "Voronoi_volume_A3": 12.4, "from_the_nearest_Cu_site_A": 0.02, "Bader_charge_e": 1.1, "moment_muB": 0.0}, "emptiest_Cu_site_before_it_was_emptied": {"neighbours_A": {"Cu": [2.53, 2.53, 2.53, 2.53, 2.53, 2.53, 2.53, 2.53, 2.53, 2.53, 2.53, 2.53]}, "next_atom_beyond_those_A": 3.58, "Voronoi_volume_A3": 11.4}, "nearest_atom_to_that_site_now_A": 2.45, "Nb_to_that_A": 4.36, "over_the_lowest_form_eV": {"r²SCAN": 0.03}}, {"form": "C", "Nb": {"neighbours_A": {"Cu": [2.59, 2.59, 2.6, 2.6, 2.6, 2.6, 2.6, 2.6, 2.6, 2.6, 2.6, 2.61]}, "next_atom_beyond_those_A": 3.56, "Voronoi_volume_A3": 12.4, "from_the_nearest_Cu_site_A": 0.01, "Bader_charge_e": 1.1, "moment_muB": 0.0}, "emptiest_Cu_site_before_it_was_emptied": {"neighbours_A": {"Cu": [2.53, 2.53, 2.53, 2.53, 2.53, 2.53, 2.53, 2.53, 2.53, 2.53, 2.53, 2.53]}, "next_atom_beyond_those_A": 3.58, "Voronoi_volume_A3": 11.4}, "nearest_atom_to_that_site_now_A": 2.48, "Nb_to_that_A": 6.68, "over_the_lowest_form_eV": {"r²SCAN": 0.04}}, {"form": "D", "Nb": {"neighbours_A": {"Cu": [2.59, 2.59, 2.59, 2.59, 2.6, 2.6, 2.6, 2.6, 2.6, 2.6, 2.62, 2.63]}, "next_atom_beyond_those_A": 3.55, "Voronoi_volume_A3": 12.4, "from_the_nearest_Cu_site_A": 0.03, "Bader_charge_e": 1.1, "moment_muB": 0.0}, "emptiest_Cu_site_before_it_was_emptied": {"neighbours_A": {"Cu": [2.53, 2.53, 2.53, 2.53, 2.53, 2.53, 2.53, 2.53, 2.53, 2.53, 2.53, 2.53]}, "next_atom_beyond_those_A": 3.58, "Voronoi_volume_A3": 11.4}, "nearest_atom_to_that_site_now_A": 2.4, "Nb_to_that_A": 5.03, "over_the_lowest_form_eV": {"r²SCAN": 0.06}}], "lowest_form_over_the_lowest_state_of_Nb_here_eV": {"r²SCAN": 1.08, "PBEsol": 1.19, "RPBE": 0.96}, "main_hops": [{"hop": 1, "between_forms": ["A", "A"], "atoms_that_move_A": [["Nb", 2.15]], "Nb_at_the_top": {"neighbours_A": {"Cu": [2.45, 2.45, 2.45, 2.45, 2.76, 2.77, 2.77, 2.77]}, "next_atom_beyond_those_A": 3.27, "Voronoi_volume_A3": 15.2, "Bader_charge_e": 1.15, "moment_muB": 0.0}, "top_over_its_two_ends_eV": {"r²SCAN": [0.59, 0.59]}, "top_over_the_lowest_form_eV": {"r²SCAN": 0.59}}, {"hop": 2, "between_forms": ["A", "B"], "atoms_that_move_A": [["Cu", 2.43]], "Cu_at_the_top": {"neighbours_A": {"Cu": [2.34, 2.34, 2.34, 2.34]}, "next_atom_beyond_those_A": 2.68, "Voronoi_volume_A3": 14.4, "Bader_charge_e": 0.05, "moment_muB": 0.0}, "top_over_its_two_ends_eV": {"r²SCAN": [0.7, 0.68]}, "top_over_the_lowest_form_eV": {"r²SCAN": 0.7}}], "lowest_route_in_any_direction": {"hops_in_a_repeat": 7, "repeat_A": 2.53, "highest_hop": 2, "migration_barrier_eV": {"r²SCAN": 0.7, "PBEsol": 0.71, "RPBE": 0.63}}}, {"defect": "Nb as an interstitial, or on a site beside an interstitial Cu atom", "not_calculated": "The learned potential put this defect's forms, and any routes that it found, over 1 eV above another's."}], "at_the_boundary": [{"defect": "Nb on a site", "searched": {"PET-MAD": {"starts": 28, "forms": 12}, "r²SCAN": {"forms": 3}}, "forms": [{"form": "A", "Nb": {"height_A": 0.89, "neighbours_A": {"Cu": [2.54, 2.59, 2.59, 2.59, 2.6, 2.63, 2.63, 2.65, 2.85, 2.85, 2.91, 2.91, 2.97]}, "next_atom_beyond_those_A": 3.35, "Voronoi_volume_A3": 13.6, "from_the_nearest_Cu_site_A": 0.15, "Bader_charge_e": 1.17, "moment_muB": 0.0}, "over_the_lowest_form_eV": {"r²SCAN": 0.0}}, {"form": "B", "Nb": {"height_A": 1.54, "neighbours_A": {"Cu": [2.57, 2.57, 2.58, 2.58, 2.64, 2.64, 2.67, 2.67, 2.68, 2.7, 2.7, 2.78, 2.78]}, "next_atom_beyond_those_A": 3.56, "Voronoi_volume_A3": 12.9, "from_the_nearest_Cu_site_A": 0.04, "Bader_charge_e": 1.12, "moment_muB": 0.0}, "over_the_lowest_form_eV": {"r²SCAN": 0.06}}, {"form": "C", "Nb": {"height_A": 3.19, "neighbours_A": {"Cu": [2.55, 2.55, 2.56, 2.58, 2.59, 2.63, 2.63, 2.75, 2.75, 2.78, 2.78, 2.82, 2.86]}, "next_atom_beyond_those_A": 3.47, "Voronoi_volume_A3": 13.1, "from_the_nearest_Cu_site_A": 0.07, "Bader_charge_e": 1.14, "moment_muB": 0.0}, "over_the_lowest_form_eV": {"r²SCAN": 0.08}}], "lowest_form_over_the_lowest_state_of_Nb_here_eV": {"r²SCAN": 0.0, "PBEsol": 0.0, "RPBE": 0.0}}, {"defect": "Nb in place of Cu, with one Cu vacancy", "searched": {"PET-MAD": {"starts": 272, "forms": 279, "paths": 729}, "r²SCAN": {"forms": 28, "paths": 21, "further_tops_looked_at": 21}}, "forms": [{"form": "A", "Nb": {"height_A": 1.56, "neighbours_A": {"Cu": [2.49, 2.64, 2.64, 2.68, 2.68, 2.81, 2.81, 2.9, 2.9, 2.9, 2.91, 3.06, 3.09, 3.1]}, "next_atom_beyond_those_A": 3.31, "Voronoi_volume_A3": 15.4, "from_the_nearest_Cu_site_A": 0.97, "Bader_charge_e": 1.21, "moment_muB": 0.0}, "emptiest_Cu_site_before_it_was_emptied": {"height_A": 0.14, "neighbours_A": {"Cu": [2.41, 2.44, 2.49, 2.49, 2.53, 2.53, 2.54, 2.54, 2.55, 2.55, 2.56]}, "next_atom_beyond_those_A": 3.46, "Voronoi_volume_A3": 11.7}, "nearest_atom_to_that_site_now_A": 1.48, "Nb_to_that_A": 1.48, "over_the_lowest_form_eV": {"r²SCAN": 0.0}}, {"form": "B", "Nb": {"height_A": 0.92, "neighbours_A": {"Cu": [2.52, 2.56, 2.59, 2.61, 2.65, 2.68, 2.74, 2.75, 2.79, 2.82, 2.83, 2.97]}, "next_atom_beyond_those_A": 3.18, "Voronoi_volume_A3": 14.3, "from_the_nearest_Cu_site_A": 0.36, "Bader_charge_e": 1.16, "moment_muB": 0.0}, "emptiest_Cu_site_before_it_was_emptied": {"height_A": 0.92, "neighbours_A": {"Cu": [2.42, 2.42, 2.45, 2.45, 2.45, 2.45, 2.49, 2.49, 2.52, 2.53, 2.53, 2.93]}, "next_atom_beyond_those_A": 3.57, "Voronoi_volume_A3": 11.0}, "nearest_atom_to_that_site_now_A": 2.09, "Nb_to_that_A": 2.09, "over_the_lowest_form_eV": {"r²SCAN": 0.07}}, {"form": "C", "Nb": {"height_A": 0.17, "neighbours_A": {"Cu": [2.52, 2.58, 2.59, 2.6, 2.61, 2.61, 2.62, 2.62, 2.63, 2.63, 2.63]}, "next_atom_beyond_those_A": 3.36, "Voronoi_volume_A3": 13.0, "from_the_nearest_Cu_site_A": 0.09, "Bader_charge_e": 1.11, "moment_muB": 0.0}, "emptiest_Cu_site_before_it_was_emptied": {"height_A": 2.53, "neighbours_A": {"Cu": [2.41, 2.46, 2.48, 2.5, 2.5, 2.53, 2.53, 2.53, 2.53, 2.58, 2.58]}, "next_atom_beyond_those_A": 3.49, "Voronoi_volume_A3": 11.7}, "nearest_atom_to_that_site_now_A": 2.19, "Nb_to_that_A": 3.53, "over_the_lowest_form_eV": {"r²SCAN": 0.66}}, {"form": "D", "Nb": {"height_A": 0.96, "neighbours_A": {"Cu": [2.52, 2.52, 2.56, 2.56, 2.59, 2.59, 2.63, 2.63, 2.68, 2.69]}, "next_atom_beyond_those_A": 3.29, "Voronoi_volume_A3": 14.1, "from_the_nearest_Cu_site_A": 0.4, "Bader_charge_e": 1.12, "moment_muB": 0.0}, "emptiest_Cu_site_before_it_was_emptied": {"height_A": 0.87, "neighbours_A": {"Cu": [2.44, 2.45, 2.45, 2.5, 2.5, 2.53, 2.53, 2.56, 2.71, 2.71, 2.79, 2.79]}, "next_atom_beyond_those_A": 3.19, "Voronoi_volume_A3": 12.0}, "nearest_atom_to_that_site_now_A": 2.21, "Nb_to_that_A": 2.21, "over_the_lowest_form_eV": {"r²SCAN": 0.72}}, {"form": "E", "Nb": {"height_A": 1.1, "neighbours_A": {"Cu": [2.53, 2.54, 2.55, 2.56, 2.57, 2.58, 2.59, 2.59, 2.62, 2.63, 2.64]}, "next_atom_beyond_those_A": 3.42, "Voronoi_volume_A3": 12.7, "from_the_nearest_Cu_site_A": 0.08, "Bader_charge_e": 1.1, "moment_muB": 0.0}, "emptiest_Cu_site_before_it_was_emptied": {"height_A": 0.14, "neighbours_A": {"Cu": [2.41, 2.44, 2.49, 2.49, 2.53, 2.53, 2.54, 2.54, 2.55, 2.55, 2.56]}, "next_atom_beyond_those_A": 3.46, "Voronoi_volume_A3": 11.7}, "nearest_atom_to_that_site_now_A": 2.16, "Nb_to_that_A": 3.66, "over_the_lowest_form_eV": {"r²SCAN": 0.8}}, {"form": "F", "Nb": {"height_A": 1.1, "neighbours_A": {"Cu": [2.54, 2.54, 2.56, 2.56, 2.56, 2.58, 2.59, 2.59, 2.62, 2.64, 2.64]}, "next_atom_beyond_those_A": 3.46, "Voronoi_volume_A3": 12.8, "from_the_nearest_Cu_site_A": 0.06, "Bader_charge_e": 1.1, "moment_muB": 0.0}, "emptiest_Cu_site_before_it_was_emptied": {"height_A": 0.87, "neighbours_A": {"Cu": [2.44, 2.45, 2.45, 2.5, 2.5, 2.53, 2.53, 2.56, 2.71, 2.71, 2.79, 2.79]}, "next_atom_beyond_those_A": 3.19, "Voronoi_volume_A3": 12.0}, "nearest_atom_to_that_site_now_A": 2.27, "Nb_to_that_A": 3.57, "over_the_lowest_form_eV": {"r²SCAN": 0.91}}], "main_hops": [{"hop": 1, "between_forms": ["one that isn't listed", "one that isn't listed"], "atoms_that_move_A": [["Nb", 2.01]], "Nb_at_the_top": {"height_A": 0.27, "neighbours_A": {"Cu": [2.46, 2.48, 2.51, 2.61, 2.61, 2.72, 2.72, 2.73, 2.73]}, "next_atom_beyond_those_A": 3.29, "Voronoi_volume_A3": 15.0, "Bader_charge_e": 1.13, "moment_muB": 0.0}, "top_over_the_lowest_form_eV": {"r²SCAN": 0.62}}, {"hop": 2, "between_forms": ["C", "one that isn't listed"], "atoms_that_move_A": [["Cu", 2.07]], "Cu_at_the_top": {"height_A": 1.43, "neighbours_A": {"Cu": [2.36, 2.46, 2.48, 2.7, 2.72, 2.75, 2.9, 3.0, 3.0, 3.01, 3.02], "Nb": [2.81]}, "next_atom_beyond_those_A": 3.19, "Voronoi_volume_A3": 14.9, "Bader_charge_e": 0.05, "moment_muB": 0.0}, "top_over_the_lowest_form_eV": {"r²SCAN": 0.71}}, {"hop": 3, "between_forms": ["A", "C"], "atoms_that_move_A": [["Cu", 2.35], ["Nb", 1.47]], "Nb_at_the_top": {"height_A": 0.23, "neighbours_A": {"Cu": [2.51, 2.55, 2.56, 2.58, 2.61, 2.62, 2.62, 2.64, 2.64, 2.65, 2.68]}, "next_atom_beyond_those_A": 3.06, "Voronoi_volume_A3": 12.9, "Bader_charge_e": 1.12, "moment_muB": 0.0}, "top_over_its_two_ends_eV": {"r²SCAN": [0.75, 0.09]}, "top_over_the_lowest_form_eV": {"r²SCAN": 0.75}}, {"hop": 4, "between_forms": ["D", "B"], "atoms_that_move_A": [["Cu", 2.62], ["Nb", 2.11]], "Nb_at_the_top": {"height_A": 0.32, "neighbours_A": {"Cu": [2.47, 2.47, 2.48, 2.49, 2.73, 2.73, 2.75, 2.8, 2.81]}, "next_atom_beyond_those_A": 3.21, "Voronoi_volume_A3": 15.2, "Bader_charge_e": 1.13, "moment_muB": 0.0}, "top_over_its_two_ends_eV": {"r²SCAN": [0.21, 0.87]}, "top_over_the_lowest_form_eV": {"r²SCAN": 0.93}}, {"hop": 5, "between_forms": ["F", "one that isn't listed"], "atoms_that_move_A": [["Cu", 1.94]], "Cu_at_the_top": {"height_A": 1.11, "neighbours_A": {"Cu": [2.33, 2.36, 2.37, 2.46, 2.52, 2.63, 2.83], "Nb": [2.61]}, "next_atom_beyond_those_A": 3.1, "Voronoi_volume_A3": 14.2, "Bader_charge_e": -0.04, "moment_muB": 0.0}, "top_over_the_lowest_form_eV": {"r²SCAN": 1.11}}, {"hop": 6, "between_forms": ["E", "F"], "atoms_that_move_A": [["Cu", 2.19]], "Cu_at_the_top": {"height_A": 0.13, "neighbours_A": {"Cu": [2.4, 2.42, 2.42, 2.43, 2.58, 2.65, 2.84, 2.85, 2.89, 2.91]}, "next_atom_beyond_those_A": 3.18, "Voronoi_volume_A3": 14.6, "Bader_charge_e": 0.09, "moment_muB": 0.0}, "top_over_its_two_ends_eV": {"r²SCAN": [0.39, 0.28]}, "top_over_the_lowest_form_eV": {"r²SCAN": 1.19}}], "lowest_route_along_[1-10]": {"hops_in_a_repeat": 5, "repeat_A": {"[1-10]": 2.53, "[11-1]": 0.0}, "highest_hop": 3, "migration_barrier_eV": {"r²SCAN": 0.75, "PBEsol": 0.76, "RPBE": 0.53}}, "lowest_route_along_[11-1]": {"hops_in_a_repeat": 20, "repeat_A": {"[1-10]": 0.0, "[11-1]": 6.19}, "highest_hop": 6, "migration_barrier_eV": {"r²SCAN": 1.19, "PBEsol": 1.2, "RPBE": 0.89}}}, {"defect": "Nb as an interstitial, or on a site beside an interstitial Cu atom", "searched": {"PET-MAD": {"starts": 193, "forms": 78, "paths": 880}, "r²SCAN": {"forms": 14, "paths": 7, "further_tops_looked_at": 11}}, "forms": [{"form": "A", "Nb": {"height_A": 0.83, "neighbours_A": {"Cu": [2.55, 2.57, 2.6, 2.6, 2.63, 2.64, 2.64, 2.65, 2.85, 2.96, 2.97, 3.04, 3.13]}, "next_atom_beyond_those_A": 3.3, "Voronoi_volume_A3": 14.2, "from_the_nearest_Cu_site_A": 0.08, "Bader_charge_e": 1.18, "moment_muB": 0.0}, "Cu_atom_farthest_off_a_site": {"height_A": 0.12, "neighbours_A": {"Cu": [2.21, 2.22, 2.33, 2.33, 2.36, 2.47, 2.48, 2.49, 2.67, 2.82]}, "next_atom_beyond_those_A": 3.36, "Voronoi_volume_A3": 10.8, "from_the_nearest_Cu_site_A": 1.33}, "Nb_to_that_A": 3.58, "host_atoms_well_off_their_sites": 2, "over_the_lowest_form_eV": {"r²SCAN": 0.0}}, {"form": "B", "Nb": {"height_A": 0.23, "neighbours_A": {"Cu": [2.59, 2.6, 2.63, 2.63, 2.64, 2.64, 2.67, 2.68, 2.68, 2.71, 2.74, 2.76]}, "next_atom_beyond_those_A": 3.4, "Voronoi_volume_A3": 13.7, "from_the_nearest_Cu_site_A": 0.24, "Bader_charge_e": 1.17, "moment_muB": 0.0}, "Cu_atom_farthest_off_a_site": {"height_A": 0.14, "neighbours_A": {"Cu": [2.21, 2.24, 2.35, 2.36, 2.39, 2.46, 2.53, 2.54], "Nb": [2.63]}, "next_atom_beyond_those_A": 2.93, "Voronoi_volume_A3": 11.1, "from_the_nearest_Cu_site_A": 1.26}, "Nb_to_that_A": 2.63, "host_atoms_well_off_their_sites": 2, "over_the_lowest_form_eV": {"r²SCAN": 0.09}}, {"form": "C", "Nb": {"height_A": 0.58, "neighbours_A": {"Cu": [2.59, 2.6, 2.6, 2.62, 2.66, 2.66, 2.69, 2.7, 2.7, 2.71, 2.74, 2.77, 2.91]}, "next_atom_beyond_those_A": 3.45, "Voronoi_volume_A3": 13.5, "from_the_nearest_Cu_site_A": 0.51, "Bader_charge_e": 1.16, "moment_muB": 0.0}, "Cu_atom_farthest_off_a_site": {"height_A": 0.41, "neighbours_A": {"Cu": [2.44, 2.48, 2.5, 2.51, 2.52, 2.52, 2.53, 2.54, 2.6, 2.63], "Nb": [2.7]}, "next_atom_beyond_those_A": 3.38, "Voronoi_volume_A3": 12.2, "from_the_nearest_Cu_site_A": 1.32}, "Nb_to_that_A": 2.7, "host_atoms_well_off_their_sites": 6, "over_the_lowest_form_eV": {"r²SCAN": 0.09}}, {"form": "D", "Nb": {"height_A": 0.12, "neighbours_A": {"Cu": [2.52, 2.58, 2.58, 2.6, 2.64, 2.64, 2.64, 2.66, 2.67, 2.68, 2.81, 2.86]}, "next_atom_beyond_those_A": 3.37, "Voronoi_volume_A3": 13.5, "from_the_nearest_Cu_site_A": 0.51, "Bader_charge_e": 1.16, "moment_muB": 0.0}, "Cu_atom_farthest_off_a_site": {"height_A": 1.13, "neighbours_A": {"Cu": [2.2, 2.28, 2.33, 2.36, 2.4, 2.48, 2.57, 2.63, 2.67], "Nb": [2.64]}, "next_atom_beyond_those_A": 3.34, "Voronoi_volume_A3": 11.2, "from_the_nearest_Cu_site_A": 1.47}, "Nb_to_that_A": 2.64, "host_atoms_well_off_their_sites": 4, "over_the_lowest_form_eV": {"r²SCAN": 0.3}}, {"form": "E", "Nb": {"height_A": 1.19, "neighbours_A": {"Cu": [2.43, 2.44, 2.44, 2.48, 2.54]}, "next_atom_beyond_those_A": 2.91, "Voronoi_volume_A3": 14.5, "from_the_nearest_Cu_site_A": 1.24, "Bader_charge_e": 1.21, "moment_muB": 0.0}, "Cu_atom_farthest_off_a_site": {"height_A": 0.09, "neighbours_A": {"Cu": [2.25, 2.26, 2.37, 2.39, 2.4, 2.41, 2.55, 2.64, 2.87], "Nb": [2.43]}, "next_atom_beyond_those_A": 3.47, "Voronoi_volume_A3": 11.1, "from_the_nearest_Cu_site_A": 1.26}, "Nb_to_that_A": 2.43, "host_atoms_well_off_their_sites": 3, "over_the_lowest_form_eV": {"r²SCAN": 0.76}}, {"form": "F", "Nb": {"height_A": 0.15, "neighbours_A": {"Cu": [2.3, 2.45, 2.46, 2.53, 2.53, 2.8, 2.81, 2.87, 2.88, 2.9, 2.91, 2.99, 3.01, 3.04, 3.05]}, "next_atom_beyond_those_A": 3.67, "Voronoi_volume_A3": 13.2, "from_the_nearest_Cu_site_A": 1.02, "Bader_charge_e": 1.17, "moment_muB": 0.0}, "Cu_atom_farthest_off_a_site": {"height_A": 2.1, "neighbours_A": {"Cu": [2.24, 2.24, 2.31, 2.53, 2.53, 2.54, 2.55, 2.64, 2.64], "Nb": [2.3]}, "next_atom_beyond_those_A": 3.05, "Voronoi_volume_A3": 10.8, "from_the_nearest_Cu_site_A": 1.32}, "Nb_to_that_A": 2.3, "host_atoms_well_off_their_sites": 1, "over_the_lowest_form_eV": {"r²SCAN": 1.01}}], "main_hops": [{"hop": 1, "between_forms": ["E", "A"], "atoms_that_move_A": [["Cu", 2.44], ["Cu", 1.41], ["Nb", 1.2]], "Nb_at_the_top": {"height_A": 1.22, "neighbours_A": {"Cu": [2.42, 2.45, 2.48, 2.53, 2.56, 2.79, 2.83, 2.86, 2.9, 2.94, 3.03]}, "next_atom_beyond_those_A": 3.08, "Voronoi_volume_A3": 14.0, "Bader_charge_e": 1.18, "moment_muB": 0.0}, "top_over_its_two_ends_eV": {"r²SCAN": [0.02, 0.78]}, "top_over_the_lowest_form_eV": {"r²SCAN": 0.78}}, {"hop": 2, "between_forms": ["one that isn't listed", "one that isn't listed"], "atoms_that_move_A": [["Cu", 2.11], ["Nb", 1.7], ["Cu", 1.18]], "Nb_at_the_top": {"height_A": 1.22, "neighbours_A": {"Cu": [2.31, 2.46, 2.51, 2.51, 2.56, 2.68, 2.69, 2.77, 2.81, 2.86]}, "next_atom_beyond_those_A": 3.03, "Voronoi_volume_A3": 13.2, "Bader_charge_e": 1.13, "moment_muB": 0.0}, "top_over_the_lowest_form_eV": {"r²SCAN": 1.2}}, {"hop": 3, "between_forms": ["D", "F"], "atoms_that_move_A": [["Cu", 2.12], ["Nb", 1.69], ["Cu", 1.18]], "Nb_at_the_top": {"height_A": 0.03, "neighbours_A": {"Cu": [2.31, 2.47, 2.51, 2.51, 2.56, 2.68, 2.7, 2.78, 2.81, 2.86]}, "next_atom_beyond_those_A": 3.03, "Voronoi_volume_A3": 13.2, "Bader_charge_e": 1.13, "moment_muB": 0.0}, "top_over_its_two_ends_eV": {"r²SCAN": [0.92, 0.21]}, "top_over_the_lowest_form_eV": {"r²SCAN": 1.21}}], "lowest_route_along_[1-10]": {"hops_in_a_repeat": 7, "repeat_A": {"[1-10]": 2.53, "[11-1]": 0.0}, "highest_hop": 1, "migration_barrier_eV": {"r²SCAN": 0.78, "PBEsol": 0.84, "RPBE": 0.7}}, "lowest_route_along_[11-1]": {"hops_in_a_repeat": 6, "repeat_A": {"[1-10]": 0.0, "[11-1]": 6.19}, "highest_hop": 3, "migration_barrier_eV": {"r²SCAN": 1.21, "PBEsol": 1.25, "RPBE": 1.0}}}], "result": {"in the perfect crystal": {"carried_in_r²SCAN_by": "Nb in place of Cu, with one Cu vacancy", "activation_energy_eV": {"r²SCAN": 1.78, "PBEsol": 1.89, "RPBE": 1.59}}, "along [1-10]": {"carried_in_r²SCAN_by": "Nb in place of Cu, with one Cu vacancy", "activation_energy_eV": {"r²SCAN": 1.39, "PBEsol": 1.45, "RPBE": 1.16}}, "along [11-1]": {"carried_in_r²SCAN_by": "Nb in place of Cu, with one Cu vacancy", "activation_energy_eV": {"r²SCAN": 1.83, "PBEsol": 1.9, "RPBE": 1.52}}, "segregation_energy_eV_negative_if_bound": {"r²SCAN": -0.37, "PBEsol": -0.34, "RPBE": -0.26}, "easiest_top_over_the_lowest_state_in_the_perfect_crystal_eV": {"r²SCAN": 1.02, "PBEsol": 1.12, "RPBE": 0.9}, "easiest_direction_less_the_perfect_crystal_eV": {"r²SCAN": -0.39, "PBEsol": -0.44, "RPBE": -0.43}, "agreement": "The methods agree on the sign. In r²SCAN, PBEsol and RPBE the activation energy is lower along the boundary. They span 0.05 eV, or 11% of the largest.", "with_the_segregation_energy_counted": {"about": "That difference plus the segregation energy is the change in the activation energy of the flux of Nb, while it's dilute and in equilibrium with the perfect crystal. A strongly bound one soon fills its sites, and then gains less.", "easiest_direction_less_the_perfect_crystal_eV": {"r²SCAN": -0.76, "PBEsol": -0.78, "RPBE": -0.68}, "agreement": "The methods agree on the sign. In r²SCAN, PBEsol and RPBE that flux has a lower activation energy along the boundary. They span 0.10 eV, or 13% of the largest."}, "log10_rates": {"about": "The common logarithm of (kT/h) exp(−E/kT), per second, with that activation energy as E. The prefactor is assumed, and entropies and correlation are left out, so it may be off by a few powers of ten.", "at_100_C": {"easiest direction": {"r²SCAN": -5.9, "PBEsol": -6.7, "RPBE": -2.8, "spread": 3.9}, "perfect crystal": {"r²SCAN": -11.2, "PBEsol": -12.6, "RPBE": -8.6, "spread": 4.0}}, "at_400_C": {"easiest direction": {"r²SCAN": 2.7, "PBEsol": 2.3, "RPBE": 4.5, "spread": 2.2}, "perfect crystal": {"r²SCAN": -0.2, "PBEsol": -1.0, "RPBE": 1.2, "spread": 2.2}}}}, "structures": {"of": "Nb in place of Cu, with one Cu vacancy, at the boundary, relaxed in r²SCAN", "cell_A": [[5.0567, 6.1932, 0.0], [-5.0567, 6.1932, 0.0], [0.0, 0.0, 42.5377]], "boundary_at_z_A": 21.27, "symbols": "Cu Cu Cu Cu Cu Cu Cu Cu Cu Cu Cu Cu Cu Cu Cu Cu Cu Cu Cu Cu Cu Cu Cu Cu Cu Cu Cu Cu Cu Cu Cu Cu Cu Cu Cu Cu Cu Cu Cu Cu Cu Cu Cu Cu Cu Cu Cu Cu Cu Cu Cu Cu Cu Cu Cu Cu Cu Cu Cu Cu Cu Cu Cu Cu Cu Cu Cu Cu Cu Cu Cu Cu Cu Cu Cu Cu Cu Cu Cu Cu Cu Cu Cu Cu Cu Cu Cu Cu Cu Cu Cu Cu Cu Cu Cu Cu Cu Cu Cu Cu Cu Cu Cu Cu Cu Cu Cu Cu Cu Cu Cu Cu Cu Cu Cu Cu Cu Cu Cu Cu Cu Cu Cu Cu Cu Cu Cu Cu Cu Cu Cu Cu Cu Cu Cu Cu Cu Cu Cu Cu Cu Cu Cu Cu Cu Cu Cu Cu Cu Cu Cu Cu Cu Cu Cu Cu Cu Cu Cu Cu Cu Cu Cu Cu Cu Cu Cu Cu Cu Cu Cu Cu Cu Cu Cu Cu Cu Cu Cu Cu Cu Cu Cu Cu Cu Cu Cu Cu Cu Cu Cu Cu Cu Cu Cu Cu Cu Cu Cu Cu Cu Cu Cu Cu Cu Cu Cu Cu Cu Cu Cu Cu Cu Cu Cu Cu Cu Cu Cu Cu Cu Cu Cu Cu Cu Cu Cu Cu Cu Cu Nb", "lowest_form_A": [[-1.26, 10.34, 0.87], [-2.53, 6.25, 0.92], [-2.53, 9.82, 40.98], [-1.26, 11.95, 41.42], [-1.26, 8.12, 42.4], [1.26, 4.15, 0.87], [0.0, 0.06, 0.92], [0.0, 3.63, 40.98], [1.26, 5.76, 41.42], [1.26, 1.93, 42.4], [1.26, 10.34, 0.87], [0.0, 6.25, 0.92], [0.0, 9.82, 40.98], [1.26, 11.95, 41.42], [1.26, 8.12, 42.4], [3.79, 10.34, 0.87], [2.53, 6.25, 0.92], [2.53, 9.82, 40.98], [3.79, 11.95, 41.42], [3.79, 8.12, 42.4], [-2.53, 8.51, 2.03], [-1.26, 6.56, 2.95], [-2.53, 10.66, 3.26], [-1.26, 8.69, 4.22], [-2.52, 6.62, 5.03], [-1.26, 10.75, 5.57], [-2.53, 8.71, 6.4], [-1.26, 6.63, 7.16], [-2.53, 10.76, 7.82], [-1.26, 8.7, 8.59], [-2.53, 6.63, 9.33], [-1.26, 10.76, 10.02], [-2.53, 8.7, 10.78], [-1.26, 6.63, 11.52], [-2.53, 10.75, 12.22], [-1.26, 8.69, 12.98], [-2.53, 6.63, 13.7], [-1.26, 10.75, 14.42], [-2.51, 8.69, 15.19], [-1.27, 6.64, 15.89], [-2.49, 10.76, 16.63], [-1.27, 8.75, 17.52], [-2.54, 6.6, 18.03], [-2.54, 8.57, 19.72], [-1.27, 6.48, 20.13], [-1.27, 8.17, 22.02], [-2.48, 12.07, 22.07], [-2.51, 9.94, 23.27], [-1.27, 12.0, 24.17], [-2.52, 7.85, 24.56], [-1.27, 9.87, 25.47], [-2.53, 11.95, 26.27], [-1.27, 7.82, 26.86], [-2.52, 9.87, 27.68], [-1.27, 11.94, 28.43], [-2.53, 7.81, 29.1], [-1.27, 9.87, 29.87], [-2.53, 11.94, 30.6], [-1.27, 7.81, 31.31], [-2.53, 9.87, 32.05], [-1.26, 11.93, 32.78], [-2.53, 7.8, 33.5], [-1.26, 9.87, 34.25], [-2.53, 11.93, 34.96], [-1.26, 7.8, 35.68], [-2.53, 9.86, 36.45], [-1.26, 11.92, 37.14], [-2.53, 7.8, 37.85], [-1.26, 9.86, 38.68], [-2.53, 11.91, 39.31], [-1.26, 7.8, 40.01], [0.0, 2.32, 2.03], [1.27, 0.36, 2.96], [0.0, 4.47, 3.26], [1.27, 2.49, 4.22], [0.0, 0.43, 5.03], [1.27, 4.56, 5.58], [0.0, 2.52, 6.4], [1.27, 0.44, 7.16], [0.0, 4.57, 7.82], [1.27, 2.51, 8.59], [0.0, 0.44, 9.33], [1.27, 4.57, 10.03], [0.0, 2.5, 10.78], [1.27, 0.44, 11.51], [0.0, 4.56, 12.23], [1.27, 2.5, 12.98], [-0.0, 0.43, 13.69], [1.28, 4.56, 14.42], [0.01, 2.49, 15.16], [1.25, 0.42, 15.88], [0.0, 4.55, 16.57], [1.28, 2.47, 17.34], [-0.04, 0.42, 18.07], [1.31, 4.52, 18.71], [0.08, 2.6, 19.52], [1.2, 0.31, 20.14], [1.33, 4.04, 21.11], [1.23, 1.84, 22.24], [-0.01, 5.94, 22.1], [0.02, 3.77, 23.31], [1.28, 5.79, 24.14], [0.02, 1.67, 24.69], [1.28, 3.69, 25.49], [0.0, 5.76, 26.25], [1.27, 1.63, 26.89], [0.0, 3.68, 27.67], [1.26, 5.75, 28.42], [0.0, 1.62, 29.11], [1.26, 3.68, 29.86], [-0.0, 5.74, 30.59], [1.26, 1.61, 31.3], [-0.0, 3.68, 32.05], [1.26, 5.74, 32.78], [-0.0, 1.61, 33.49], [1.26, 3.67, 34.25], [0.0, 5.74, 34.96], [1.26, 1.61, 35.68], [0.0, 3.67, 36.45], [1.26, 5.73, 37.14], [0.0, 1.61, 37.85], [1.26, 3.67, 38.68], [0.0, 5.72, 39.31], [1.26, 1.61, 40.01], [0.0, 8.51, 2.03], [1.27, 6.56, 2.95], [0.0, 10.66, 3.26], [1.27, 8.69, 4.22], [0.0, 6.62, 5.03], [1.27, 10.75, 5.57], [0.0, 8.71, 6.4], [1.26, 6.63, 7.16], [0.0, 10.76, 7.82], [1.26, 8.7, 8.59], [0.0, 6.63, 9.33], [1.26, 10.76, 10.03], [-0.0, 8.7, 10.78], [1.26, 6.63, 11.51], [-0.0, 10.76, 12.22], [1.26, 8.69, 12.98], [0.0, 6.63, 13.7], [1.25, 10.75, 14.42], [-0.02, 8.69, 15.19], [1.27, 6.62, 15.88], [-0.04, 10.76, 16.63], [1.24, 8.67, 17.34], [0.01, 6.6, 18.03], [1.21, 10.71, 18.71], [0.0, 8.57, 19.72], [1.32, 6.5, 20.14], [1.19, 10.23, 21.11], [1.28, 8.03, 22.24], [-0.06, 12.06, 22.07], [-0.03, 9.95, 23.27], [1.24, 11.98, 24.14], [-0.02, 7.85, 24.56], [1.24, 9.88, 25.49], [-0.01, 11.95, 26.27], [1.25, 7.82, 26.89], [-0.01, 9.87, 27.68], [1.26, 11.94, 28.42], [-0.01, 7.81, 29.1], [1.26, 9.87, 29.86], [-0.0, 11.94, 30.6], [1.26, 7.81, 31.3], [-0.0, 9.87, 32.05], [1.26, 11.93, 32.78], [-0.0, 7.8, 33.49], [1.26, 9.87, 34.25], [0.0, 11.93, 34.96], [1.26, 7.8, 35.68], [0.0, 9.86, 36.45], [1.26, 11.92, 37.14], [0.0, 7.8, 37.85], [1.26, 9.86, 38.68], [0.0, 11.91, 39.31], [1.26, 7.8, 40.01], [2.53, 8.51, 2.03], [3.8, 6.56, 2.96], [2.53, 10.66, 3.26], [3.8, 8.69, 4.22], [2.53, 6.62, 5.03], [3.8, 10.75, 5.58], [2.53, 8.71, 6.4], [3.8, 6.63, 7.16], [2.53, 10.76, 7.82], [3.79, 8.7, 8.59], [2.53, 6.63, 9.33], [3.79, 10.76, 10.03], [2.53, 8.7, 10.78], [3.79, 6.63, 11.5], [2.52, 10.76, 12.23], [3.79, 8.69, 12.97], [2.53, 6.62, 13.69], [3.79, 10.75, 14.4], [2.52, 8.68, 15.16], [3.79, 6.63, 15.86], [2.52, 10.74, 16.57], [3.79, 8.67, 17.34], [2.56, 6.61, 18.07], [3.79, 10.72, 18.72], [2.45, 8.78, 19.52], [3.79, 7.1, 20.34], [3.79, 10.13, 21.16], [3.78, 8.0, 22.58], [2.53, 12.14, 22.1], [2.5, 9.96, 23.31], [3.79, 11.96, 24.16], [2.5, 7.86, 24.7], [3.79, 9.87, 25.5], [2.52, 11.95, 26.25], [3.79, 7.82, 26.91], [2.52, 9.88, 27.67], [3.79, 11.94, 28.41], [2.52, 7.81, 29.11], [3.79, 9.87, 29.86], [2.53, 11.94, 30.59], [3.79, 7.81, 31.31], [2.53, 9.87, 32.05], [3.79, 11.93, 32.78], [2.53, 7.8, 33.49], [3.79, 9.87, 34.24], [2.53, 11.93, 34.96], [3.79, 7.8, 35.68], [2.53, 9.86, 36.45], [3.79, 11.92, 37.14], [2.53, 7.8, 37.85], [3.79, 9.86, 38.68], [2.53, 11.91, 39.31], [3.79, 7.8, 40.01], [-1.27, 10.88, 19.71]], "top_of_the_easiest_route_A": [[-1.26, 10.34, 0.87], [-2.53, 6.25, 0.92], [-2.53, 9.82, 40.98], [-1.26, 11.95, 41.42], [-1.26, 8.12, 42.4], [1.26, 4.15, 0.87], [0.0, 0.06, 0.92], [0.0, 3.63, 40.98], [1.26, 5.76, 41.42], [1.26, 1.93, 42.4], [1.26, 10.34, 0.87], [0.0, 6.25, 0.92], [0.0, 9.82, 40.98], [1.26, 11.95, 41.42], [1.26, 8.12, 42.4], [3.79, 10.34, 0.87], [2.53, 6.25, 0.92], [2.53, 9.82, 40.98], [3.79, 11.95, 41.42], [3.79, 8.12, 42.4], [-2.53, 8.52, 2.02], [-1.27, 6.57, 2.96], [-2.54, 10.68, 3.24], [-1.27, 8.72, 4.21], [-2.54, 6.67, 5.03], [-1.28, 10.79, 5.56], [-2.55, 8.76, 6.4], [-1.29, 6.69, 7.15], [-2.56, 10.82, 7.8], [-1.3, 8.76, 8.58], [-2.56, 6.7, 9.32], [-1.3, 10.83, 10.01], [-2.57, 8.77, 10.76], [-1.32, 6.71, 11.5], [-2.58, 10.84, 12.19], [-1.32, 8.78, 12.96], [-2.58, 6.72, 13.69], [-1.32, 10.84, 14.36], [-2.58, 8.78, 15.18], [-1.33, 6.72, 15.87], [-2.64, 10.88, 16.47], [-1.31, 8.8, 17.44], [-2.59, 6.67, 18.04], [-2.53, 8.6, 19.71], [-1.23, 6.58, 20.17], [-1.19, 8.12, 22.33], [-2.48, 12.3, 22.18], [-2.47, 10.04, 23.3], [-1.21, 11.99, 24.22], [-2.48, 7.88, 24.57], [-1.21, 9.86, 25.5], [-2.47, 11.93, 26.3], [-1.21, 7.8, 26.87], [-2.48, 9.84, 27.68], [-1.21, 11.92, 28.43], [-2.48, 7.79, 29.09], [-1.22, 9.84, 29.86], [-2.48, 11.91, 30.6], [-1.22, 7.78, 31.3], [-2.49, 9.85, 32.05], [-1.23, 11.91, 32.78], [-2.5, 7.79, 33.49], [-1.23, 9.85, 34.24], [-2.5, 11.92, 34.97], [-1.24, 7.79, 35.68], [-2.5, 9.85, 36.45], [-1.24, 11.91, 37.14], [-2.51, 7.79, 37.85], [-1.25, 9.86, 38.68], [-2.52, 11.91, 39.31], [-1.25, 7.8, 40.01], [-0.0, 2.33, 2.02], [1.26, 0.38, 2.96], [-0.01, 4.49, 3.24], [1.25, 2.52, 4.21], [-0.01, 0.47, 5.03], [1.25, 4.6, 5.56], [-0.02, 2.56, 6.4], [1.24, 0.49, 7.15], [-0.03, 4.63, 7.8], [1.23, 2.57, 8.58], [-0.03, 0.5, 9.32], [1.22, 4.64, 10.01], [-0.04, 2.58, 10.77], [1.22, 0.52, 11.5], [-0.06, 4.64, 12.2], [1.22, 2.58, 12.97], [-0.04, 0.52, 13.68], [1.18, 4.65, 14.36], [-0.04, 2.59, 15.18], [1.2, 0.54, 15.88], [-0.06, 4.65, 16.59], [1.25, 2.67, 17.46], [-0.05, 0.54, 18.01], [2.99, 4.6, 18.76], [0.0, 2.55, 19.67], [1.24, 0.37, 20.15], [1.34, 4.24, 20.95], [1.36, 2.06, 22.07], [0.1, 6.06, 22.14], [0.08, 3.84, 23.27], [1.32, 5.8, 24.21], [0.07, 1.7, 24.5], [1.31, 3.68, 25.49], [0.06, 5.74, 26.3], [1.31, 1.61, 26.85], [0.05, 3.65, 27.68], [1.31, 5.72, 28.44], [0.05, 1.59, 29.08], [1.31, 3.65, 29.86], [0.04, 5.72, 30.6], [1.3, 1.59, 31.3], [0.04, 3.65, 32.06], [1.3, 5.72, 32.78], [0.03, 1.59, 33.49], [1.3, 3.66, 34.25], [0.03, 5.72, 34.97], [1.29, 1.6, 35.68], [0.02, 3.66, 36.45], [1.28, 5.72, 37.14], [0.02, 1.6, 37.85], [1.28, 3.66, 38.68], [0.01, 5.72, 39.31], [1.28, 1.6, 40.01], [-0.0, 8.52, 2.02], [1.26, 6.58, 2.96], [-0.01, 10.68, 3.24], [1.25, 8.72, 4.21], [-0.01, 6.67, 5.03], [1.25, 10.8, 5.56], [-0.02, 8.76, 6.4], [1.24, 6.69, 7.16], [-0.03, 10.82, 7.8], [1.23, 8.77, 8.59], [-0.04, 6.7, 9.32], [1.23, 10.83, 10.02], [-0.04, 8.77, 10.77], [1.22, 6.71, 11.49], [-0.04, 10.84, 12.2], [1.21, 8.78, 12.97], [-0.06, 6.72, 13.67], [1.2, 10.85, 14.42], [-0.07, 8.79, 15.17], [1.19, 6.73, 15.83], [-0.14, 10.85, 16.6], [1.2, 8.78, 17.35], [-0.04, 6.66, 18.0], [0.95, 10.76, 18.77], [0.08, 8.58, 19.64], [1.33, 6.48, 20.05], [1.47, 10.42, 21.12], [1.29, 8.21, 22.08], [0.08, 12.35, 22.23], [0.1, 10.03, 23.34], [1.34, 11.98, 24.24], [0.08, 7.88, 24.59], [1.34, 9.87, 25.52], [0.05, 11.93, 26.3], [1.32, 7.8, 26.86], [0.05, 9.84, 27.68], [1.32, 11.92, 28.43], [0.05, 7.79, 29.1], [1.31, 9.85, 29.86], [0.04, 11.91, 30.6], [1.31, 7.78, 31.3], [0.04, 9.85, 32.05], [1.3, 11.91, 32.78], [0.03, 7.79, 33.49], [1.3, 9.85, 34.25], [0.03, 11.92, 34.97], [1.29, 7.79, 35.68], [0.02, 9.85, 36.45], [1.28, 11.91, 37.14], [0.02, 7.79, 37.85], [1.28, 9.86, 38.68], [0.01, 11.91, 39.31], [1.28, 7.8, 40.01], [2.52, 8.52, 2.02], [3.79, 6.57, 2.96], [2.52, 10.68, 3.24], [3.78, 8.72, 4.21], [2.52, 6.67, 5.03], [3.78, 10.79, 5.56], [2.51, 8.76, 6.4], [3.77, 6.69, 7.16], [2.5, 10.82, 7.8], [3.76, 8.76, 8.59], [2.5, 6.7, 9.32], [3.75, 10.83, 10.01], [2.49, 8.77, 10.78], [3.75, 6.71, 11.5], [2.48, 10.84, 12.22], [3.75, 8.78, 12.97], [2.47, 6.72, 13.66], [3.73, 10.84, 14.41], [2.48, 8.78, 15.16], [3.74, 6.73, 15.82], [2.43, 10.84, 16.61], [3.78, 8.8, 17.37], [2.48, 6.79, 17.94], [3.72, 10.8, 18.74], [2.55, 8.76, 19.64], [3.79, 6.63, 20.1], [3.91, 10.41, 21.12], [3.84, 8.21, 22.12], [2.58, 12.28, 22.19], [2.61, 10.02, 23.3], [3.87, 12.0, 24.2], [2.58, 7.88, 24.52], [3.86, 9.86, 25.48], [2.6, 11.93, 26.3], [3.85, 7.8, 26.83], [2.6, 9.84, 27.69], [3.84, 11.92, 28.44], [2.58, 7.79, 29.09], [3.84, 9.85, 29.88], [2.57, 11.91, 30.6], [3.83, 7.78, 31.3], [2.57, 9.85, 32.06], [3.83, 11.91, 32.78], [2.56, 7.79, 33.49], [3.82, 9.85, 34.25], [2.56, 11.92, 34.97], [3.82, 7.79, 35.68], [2.55, 9.85, 36.45], [3.81, 11.91, 37.14], [2.55, 7.79, 37.85], [3.81, 9.86, 38.68], [2.54, 11.91, 39.31], [3.81, 7.8, 40.01], [-1.08, 10.38, 21.04]]}, "notes_on_the_results": {"doubts": ["For Nb in place of Cu, with one Cu vacancy, at the boundary: in this narrow cell it can travel through its periodic image, by a closed row of displaced atoms or by leaving a part of itself behind, which is no lone defect's route. Such forms, and the hops whose proposed paths do so, were set aside. ", "For Nb as an interstitial, or on a site beside an interstitial Cu atom, at the boundary: at its highest point along [11-1] the two sides have sheared by 0.4 Å, which one defect couldn't do to a wide boundary, so that barrier may depend on the cell's width."]}, "run_times": ["search for forms and paths on the learned potential PET-MAD, 24 runs (107 to 233 atoms): 2 to 3,282 s each on 8 vCPUs (AMD EPYC, AMD EPYC 9755, Intel Xeon).", "search for forms and paths on the learned potential PET-MAD, 3 runs (231 to 233 atoms): 3,157 to 17,494 s each on 16 vCPUs (AMD EPYC 9755).", "force constants on the learned potential PET-MAD, from which DFT's optimiser starts, 72 runs (231 to 233 atoms): 70 to 332 s each on 8 vCPUs (AMD EPYC 9755).", "r²SCAN relaxations of forms, paths and saddles in the DFT code, 83 runs (231 to 233 atoms): 2 to 274 s each on one H100.", "r²SCAN single point, with a search for lower electronic states, in the DFT code, 31 runs (107 to 233 atoms): 27 to 89 s each on one H100.", "PBEsol stresses of the perfect crystal, for its lattice, in the DFT code (1 atoms): 4 s on 16 vCPUs (AMD EPYC).", "PBEsol single point, with a search for lower electronic states, in the DFT code, 14 runs (107 to 233 atoms): 20 to 55 s each on one H100.", "RPBE stresses of the perfect crystal, for its lattice, in the DFT code (1 atoms): 5 s on 16 vCPUs (AMD EPYC).", "RPBE single point, with a search for lower electronic states, in the DFT code, 14 runs (107 to 233 atoms): 21 to 67 s each on one H100.", "r²SCAN single point, with a search for lower electronic states, in the DFT code (232 atoms): 110 s on one H200.", "PBEsol single point, with a search for lower electronic states, in the DFT code (232 atoms): 45 s on one H200.", "RPBE single point, with a search for lower electronic states, in the DFT code (232 atoms): 41 s on one H200.", "r²SCAN relaxations of forms, paths and saddles in the DFT code, 13 runs (107 to 108 atoms): 287 to 1,207 s each on 8 vCPUs (AMD EPYC 9755).", "r²SCAN single point, with a search for lower electronic states, in the DFT code (108 atoms): 371 s on 16 vCPUs (AMD EPYC).", "PBEsol single point, with a search for lower electronic states, in the DFT code (108 atoms): 311 s on 8 vCPUs (AMD EPYC).", "RPBE single point, with a search for lower electronic states, in the DFT code (108 atoms): 339 s on 8 vCPUs (AMD EPYC)."]}